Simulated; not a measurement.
{"material": "amorphous SiO₂/largely crystalline HfO₂ with an oxide layer of 50% Ce and 50% Yb, at 3.6×10¹⁴ cations/cm²", "family": "thinner and thicker dipole layers between amorphous silica and largely crystalline hafnia", "design": {"dopant": "Ce", "codopant": "Yb", "share": 50, "cations": 4}, "added_cations_1e14_per_cm2": {"Ce": 1.81, "Yb": 1.81}, "method": "Learned potentials made this structure. NEP89 quenched the two films, and PET-MAD relaxed them, and then, with every mass set to 25 u, melted the middle of the stack at 5000 K, held it at 3200 K for 4.5 ps, cooled it to 1400 K in 9 ps and then to 100 K, and relaxed it. r²SCAN in VASP at 420 eV (PAW, Γ point, dipole correction) then relaxed it for up to 12 steps, towards 0.12 eV/Å. Atoms tagged 0 stayed where the potentials put them, and those tagged 2 moved as one body. A threshold shift is the vacuum step of a blank, which is the same stack with a layer of HfO₂, less this stack's. The learned potential is poor for open 4f shells, so it melted Lu in place of Yb, and only the DFT relaxation tells the two apart. There Yb is trivalent, with its 4f electrons held in the core, so their levels are left out of the gap. Our DFT code has no PAW file of Eu, Gd or Yb with 4f in the core, so VASP calculated these cells. The undoped ones are our DFT code's. The blank's layer has as many cations as this one. What HSE06 adds to the blank is taken from a blank with eight. No cell was tested for whether bonds still join the silica to the hafnia.", "check_against_measurements": "At this dose the method failed its check. With La, Al and Y, mean shifts from the blank were 0.165 V off, where predicting no shift gives 0.166, though the three came out in the measured order. From the stack with no layer, which wasn't the check's zero, they were 0.05 V off. The measured values were interpolated or scaled from other doses, and the other elements and quantities are unchecked at this one. No measured shift was compared for Ce. No measured shift was compared for Yb.", "limits": "There is no silicon channel, gate metal or fixed charge, and the layer was put at the interface by hand. The potentials have no explicit long-range electrostatics. PET-MAD's energies favour large dipoles more than r²SCAN's do, so it probably exaggerates differences between layers. The slab's free faces can set its gap. The melt's height is fixed by an assumed volume for each oxide, which the added thickness mostly repeats.", "note": "This is one small glass. Its step scatters from glass to glass by 0.6 to 1.2 V, depending on the layer, so only the mean of many is a prediction. A state's shares are of its weight inside VASP's PAW spheres, and another division would give other shares.", "zero_of_the_shifts": "The blank only adds HfO₂ to HfO₂, which should shift nothing, yet its vacuum step lies 0.21 ± 0.05 V from that of the stack with no layer, for an unknown cause. So the zero of these shifts is unsure by about that much, and those from the blank were mostly more negative than the measured ones.", "threshold_shift_of_all_cells_V": {"mean": -0.228, "standard_error": 0.074, "cells": 122, "mean_from_the_stack_with_no_layer": -0.015}, "r2SCAN": {"vacuum_step_hafnia_less_silica_eV": -1.624, "slab_gap_eV": 1.606, "highest_filled_state_shares": {"Si": 0.01, "O": 0.91, "Hf": 0.0, "Yb": 0.0, "Ce": 0.08}, "lowest_empty_state_shares": {"Si": 0.0, "O": 0.01, "Hf": 0.0, "Yb": 0.0, "Ce": 0.99}, "threshold_shift_V": -0.783, "largest_force_left_eV_per_angstrom": 0.114, "dopants": {"Ce": {"effective_coordination_number": 4.0, "oxygen_bond_angstrom": 2.159, "share_of_its_oxygens_on_Si": 0.75, "share_of_its_oxygens_on_Hf": 0.0}, "Yb": {"effective_coordination_number": 5.35, "oxygen_bond_angstrom": 2.218, "share_of_its_oxygens_on_Si": 0.2, "share_of_its_oxygens_on_Hf": 0.7}}, "Si_O_Si_bridges": 40, "oxygens_on_one_Si": 16, "O_O_bonds": 0}, "structure_from_the_learned_potentials": {"cell_angstrom": [10.5, 10.5, 28.0], "elements": "Si O O O O O Si O O O O O Si Si O Si O O O Si O O O Si O Si Si Si O O Si Si O Si Si Si O O O Si Si O Si O O Si O O O O O Si O Si O O O O Si O Si O Si O O O O O O O O O O O O O O O Hf Hf O O O O O Hf Hf Hf Hf O O O O O O O Hf O Hf Hf O Hf O Hf Hf O O O O O Hf O O O O O O Hf O O O Hf O O Hf Hf O Hf O O Hf O Hf Hf O Hf O O O O O O Hf Hf O Yb O Ce Yb O O O O Ce O", "tags": "11011111001111111000010010000111011000100000100000101010101000101110011111122212122121211121221121222221222111211212211212111112221221221112221111111111111", "positions_angstrom": [[10.117, 2.401, 11.655], [1.146, 5.097, 12.933], [5.498, 1.942, 7.802], [7.199, 6.818, 11.24], [7.475, 3.708, 14.267], [3.349, 7.558, 10.314], [2.346, 6.633, 9.467], [2.582, 8.637, 15.428], [8.62, 5.064, 6.702], [3.021, 6.167, 8.008], [5.348, 1.042, 14.509], [9.982, 6.454, 11.3], [7.0, 8.396, 10.74], [6.561, 0.318, 15.219], [3.559, 3.38, 12.378], [1.226, 9.48, 15.119], [7.899, 1.339, 15.136], [2.45, 4.68, 5.799], [6.457, 4.384, 8.031], [3.416, 8.642, 6.263], [3.221, 0.674, 7.442], [8.463, 5.89, 9.127], [1.993, 8.897, 7.059], [6.089, 3.212, 6.98], [0.975, 2.129, 12.492], [8.752, 9.887, 7.324], [2.376, 6.126, 6.494], [6.188, 8.374, 7.814], [5.011, 3.895, 5.976], [3.848, 1.699, 9.957], [0.552, 5.232, 11.456], [4.103, 2.106, 11.542], [9.232, 0.253, 6.025], [8.667, 6.787, 10.457], [10.282, 7.1, 15.816], [0.744, 7.982, 7.586], [3.233, 3.182, 7.795], [9.786, 8.64, 7.497], [1.038, 7.561, 9.107], [7.53, 5.58, 7.818], [8.826, 3.444, 6.604], [0.48, 1.343, 7.642], [0.002, 1.269, 6.083], [3.533, 9.895, 5.233], [1.738, 5.403, 10.346], [3.462, 3.5, 6.196], [7.404, 2.807, 6.132], [4.726, 8.61, 7.196], [8.807, 0.345, 8.644], [3.287, 2.171, 5.289], [8.839, 2.021, 12.594], [3.953, 1.818, 8.344], [3.248, 0.857, 12.367], [2.821, 0.724, 5.836], [10.104, 3.942, 11.198], [9.991, 2.781, 5.676], [7.06, 9.295, 15.13], [9.069, 2.975, 8.146], [8.572, 2.524, 14.143], [6.768, 6.92, 7.396], [9.789, 1.638, 8.703], [0.836, 6.633, 6.656], [2.03, 1.347, 13.416], [7.237, 9.408, 7.15], [6.224, 9.286, 11.804], [10.232, 1.63, 10.245], [8.561, 8.44, 10.198], [3.229, 7.18, 5.582], [1.272, 0.677, 5.322], [1.357, 10.421, 13.835], [10.011, 2.915, 14.708], [6.03, 8.542, 9.416], [3.677, 1.822, 19.028], [0.95, 8.875, 18.822], [9.003, 1.858, 19.119], [10.08, 5.33, 22.718], [2.022, 5.336, 22.757], [7.591, 3.588, 20.949], [2.405, 1.876, 17.139], [0.874, 0.08, 22.338], [8.772, 0.032, 17.275], [10.117, 3.58, 20.76], [2.024, 8.829, 22.757], [10.096, 5.672, 15.167], [4.824, 5.342, 22.699], [10.231, 0.023, 18.621], [3.455, 8.834, 21.223], [10.189, 3.674, 18.564], [2.415, 5.262, 17.473], [6.199, 8.856, 18.648], [4.826, 1.841, 22.701], [0.968, 5.342, 18.868], [10.116, 7.082, 20.761], [4.865, 7.086, 20.74], [2.533, 5.444, 15.412], [6.272, 1.793, 18.969], [8.708, 5.338, 21.245], [8.99, 7.329, 16.835], [8.707, 1.838, 21.245], [0.875, 7.082, 22.34], [7.593, 7.09, 20.95], [6.116, 0.09, 22.332], [4.824, 8.839, 22.697], [2.476, 8.835, 17.516], [0.876, 3.581, 22.34], [2.336, 0.082, 20.939], [4.864, 3.585, 20.744], [3.763, 5.301, 19.089], [8.912, 8.725, 19.089], [6.215, 5.236, 18.406], [6.117, 3.589, 22.332], [5.378, 5.127, 14.933], [3.612, 7.068, 17.274], [7.264, 5.339, 22.762], [3.739, 8.885, 19.113], [2.339, 3.585, 20.942], [10.08, 8.838, 22.717], [7.492, 8.81, 17.086], [0.962, 7.076, 16.995], [2.026, 1.831, 22.757], [6.272, 0.288, 16.89], [6.117, 7.089, 22.329], [9.002, 5.398, 19.118], [1.043, 10.306, 16.554], [5.205, 6.978, 18.578], [0.999, 4.247, 14.697], [1.073, 3.707, 16.889], [3.456, 1.834, 21.225], [7.267, 1.841, 22.767], [7.589, 0.091, 20.951], [5.091, 3.517, 18.58], [7.264, 8.841, 22.763], [3.455, 5.337, 21.225], [5.008, 0.135, 18.641], [2.336, 7.085, 20.938], [8.707, 8.84, 21.243], [0.933, 1.715, 18.465], [3.575, 3.542, 17.189], [8.734, 3.586, 17.18], [4.864, 0.088, 20.744], [10.084, 1.831, 22.713], [10.115, 0.078, 20.758], [10.146, 7.047, 18.73], [7.693, 1.861, 17.49], [0.001, 8.417, 14.904], [4.16, 6.858, 15.107], [5.639, 2.135, 11.997], [5.245, 3.215, 13.936], [7.129, 5.009, 16.322], [3.522, 0.112, 17.199], [2.343, 2.223, 14.788], [6.217, 7.166, 16.703], [6.184, 3.142, 16.813], [4.1, 8.972, 11.721], [4.073, 7.795, 13.226]]}, "structure_after_r2SCAN": {"cell_angstrom": [10.5, 10.5, 28.0], "elements": "Si O O O O O Si O O O O O Si Si O Si O O O Si O O O Si O Si Si Si O O Si Si O Si Si Si O O O Si Si O Si O O Si O O O O O Si O Si O O O O Si O Si O Si O O O O O O O O O O O O O O O Hf Hf O O O O O Hf Hf Hf Hf O O O O O O O Hf O Hf Hf O Hf O Hf Hf O O O O O Hf O O O O O O Hf O O O Hf O O Hf Hf O Hf O O Hf O Hf Hf O Hf O O O O O O Hf Hf O Yb O Ce Yb O O O O Ce O", "tags": "11011111001111111000010010000111011000100000100000101010101000101110011111122212122121211121221121222221222111211212211212111112221221221112221111111111111", "positions_angstrom": [[10.284, 2.283, 11.595], [1.298, 5.019, 12.832], [5.498, 1.942, 7.802], [7.253, 6.855, 11.243], [7.747, 3.539, 14.142], [3.375, 7.515, 10.301], [2.348, 6.618, 9.448], [2.812, 8.352, 15.121], [8.62, 5.064, 6.702], [3.021, 6.167, 8.008], [5.501, 0.674, 14.274], [10.005, 6.36, 11.302], [7.12, 8.431, 10.718], [6.753, 0.001, 14.968], [3.689, 3.242, 12.486], [1.419, 9.146, 14.837], [8.024, 1.114, 14.918], [2.45, 4.68, 5.799], [6.457, 4.384, 8.031], [3.416, 8.642, 6.263], [3.221, 0.674, 7.442], [8.463, 5.862, 9.131], [1.993, 8.897, 7.059], [6.089, 3.212, 6.98], [1.169, 2.029, 12.429], [8.752, 9.887, 7.324], [2.376, 6.126, 6.494], [6.188, 8.374, 7.814], [5.011, 3.895, 5.976], [3.879, 1.721, 9.951], [0.603, 5.159, 11.409], [4.234, 2.058, 11.522], [9.232, 0.253, 6.025], [8.711, 6.753, 10.451], [10.531, 6.77, 15.547], [0.744, 7.982, 7.586], [3.233, 3.182, 7.795], [9.786, 8.64, 7.497], [1.051, 7.568, 9.113], [7.53, 5.58, 7.818], [8.826, 3.444, 6.604], [0.48, 1.343, 7.642], [0.002, 1.269, 6.083], [3.533, 9.895, 5.233], [1.738, 5.349, 10.256], [3.462, 3.5, 6.196], [7.404, 2.807, 6.132], [4.726, 8.61, 7.196], [8.807, 0.345, 8.644], [3.287, 2.171, 5.289], [9.013, 1.799, 12.475], [3.953, 1.818, 8.344], [3.424, 0.721, 12.254], [2.821, 0.724, 5.836], [10.188, 3.837, 11.209], [9.991, 2.781, 5.676], [7.337, 9.01, 14.894], [9.069, 2.975, 8.146], [8.782, 2.303, 14.019], [6.768, 6.92, 7.396], [9.789, 1.638, 8.703], [0.836, 6.633, 6.656], [2.188, 1.109, 13.291], [7.237, 9.408, 7.15], [6.387, 9.376, 11.768], [10.392, 1.558, 10.179], [8.665, 8.407, 10.16], [3.229, 7.18, 5.582], [1.272, 0.677, 5.322], [1.52, 10.153, 13.586], [10.238, 2.601, 14.582], [6.073, 8.549, 9.432], [3.92, 1.546, 18.739], [1.202, 8.569, 18.557], [9.251, 1.558, 18.831], [10.348, 5.035, 22.409], [2.291, 5.041, 22.448], [7.859, 3.293, 20.64], [2.663, 1.611, 16.919], [1.143, -0.214, 22.029], [8.994, -0.232, 17.001], [10.385, 3.285, 20.452], [2.292, 8.535, 22.448], [10.318, 5.296, 15.018], [5.092, 5.047, 22.39], [10.472, -0.28, 18.32], [3.723, 8.54, 20.914], [10.432, 3.38, 18.281], [2.665, 4.975, 17.212], [6.438, 8.597, 18.389], [5.094, 1.546, 22.392], [1.214, 5.069, 18.589], [10.385, 6.787, 20.452], [5.134, 6.792, 20.432], [2.773, 5.108, 15.151], [6.495, 1.509, 18.685], [8.976, 5.043, 20.936], [9.261, 7.067, 16.564], [8.975, 1.543, 20.936], [1.143, 6.788, 22.031], [7.861, 6.795, 20.641], [6.384, -0.205, 22.024], [5.093, 8.544, 22.388], [2.701, 8.53, 17.233], [1.144, 3.287, 22.031], [2.605, -0.213, 20.63], [5.133, 3.29, 20.435], [4.004, 5.021, 18.799], [9.158, 8.434, 18.783], [6.439, 4.945, 18.156], [6.385, 3.294, 22.023], [5.638, 4.911, 14.788], [3.868, 6.781, 16.969], [7.533, 5.045, 22.453], [3.987, 8.569, 18.809], [2.607, 3.29, 20.633], [10.348, 8.543, 22.408], [7.754, 8.532, 16.857], [1.231, 6.784, 16.708], [2.295, 1.536, 22.448], [6.482, -0.006, 16.638], [6.385, 6.795, 22.02], [9.255, 5.116, 18.812], [1.199, 9.895, 16.297], [5.45, 6.714, 18.292], [1.241, 3.928, 14.467], [1.33, 3.424, 16.664], [3.724, 1.54, 20.916], [7.536, 1.546, 22.458], [7.857, -0.204, 20.642], [5.34, 3.238, 18.295], [7.533, 8.546, 22.454], [3.723, 5.042, 20.916], [5.236, -0.162, 18.353], [2.604, 6.79, 20.629], [8.975, 8.546, 20.934], [1.161, 1.399, 18.179], [3.831, 3.265, 16.904], [8.957, 3.283, 16.944], [5.132, -0.207, 20.435], [10.353, 1.537, 22.404], [10.383, -0.217, 20.449], [10.411, 6.754, 18.441], [7.913, 1.57, 17.231], [0.255, 8.032, 14.557], [4.326, 6.558, 14.808], [5.791, 2.084, 11.888], [5.504, 2.959, 13.951], [7.43, 4.779, 16.13], [3.71, -0.182, 16.944], [2.513, 1.887, 14.697], [6.541, 6.886, 16.511], [6.416, 2.872, 16.525], [4.275, 8.922, 11.618], [4.397, 7.581, 12.986]]}, "run_times": ["melt and quench of 2 cells with the learned potential PET-MAD, 64 runs (155 atoms): 1,972 to 4,486 s each on 4 vCPUs (AMD EPYC, Intel Xeon).", "r²SCAN relaxation in VASP, 128 runs (155 atoms): 1,279 to 12,850 s each on 16 vCPUs (AMD EPYC, Intel Xeon).", "HSE06 single point in VASP, 4 runs (155 atoms): 1,274 to 2,523 s each on 16 vCPUs (AMD EPYC, Intel Xeon)."]}